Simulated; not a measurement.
{"formula": "In5Sb", "space_group": "Amm2", "property": "optical response and colour of a metal", "method": {"name": "r²SCAN", "program": "dft", "known_error": "In our tests on 21 metals, its reflectance near 633 nm missed the measured one by 4 percentage points in the median, but by 19 to 28 in copper, TiN and AuAl₂, and in an earlier test by 38 in VN."}, "notes": ["The spectrum is that of independent particles, without local fields or spin–orbit coupling. The free electrons' damping isn't calculated, but taken as 0.1 eV. The transitions between bands are smeared by 0.1 eV, and their lifetimes, which would smooth peaks and dips, are left out.", "A reflectance is a flat surface's at normal incidence, and the colour is that of its mirror reflection in daylight. They and ε are means over polarisations. The film is free-standing and has that mean ε, and the sunlight is AM1.5G. The sphere is far smaller than the wavelength, and a value for a range is a mean over photon energy.", "The lowest plasmon is taken as the first energy at which ε₁ rises through zero with an ε₂ under 2, or under 5 if that zero is sharp. The strongest peak of energy loss can lie far higher. Over 8 eV ε₁ often grazes zero, so the plasmon can be many eV wide, and another zero could have counted. Its energy hasn't been tested against measurement."], "values": {"unscreened_plasma_energy_of_free_electrons_eV": 6.49, "least_unscreened_plasma_energy_over_polarisations_eV": 5.45, "polarisation_of_plasmon_and_onset": "along b", "lowest_plasmon_eV": 11.74, "interband_onset_eV": null, "reflectance_percent": {"450 nm": 81, "550 nm": 82, "633 nm": 82, "650 nm": 82}, "permittivity_at_633_nm": {"ε1": -32, "ε2": 25}, "interband_ε2": {"0.5 eV": 149, "0.75 eV": 132, "1 eV": 89, "1.25 eV": 66, "1.5 eV": 41, "2 eV": 24, "3 eV": 8.3, "5 eV": 2.1}, "plasmonic_quality_−ε1/ε2_at_633_nm": 1.3, "colour_CIELAB": {"L*": 93, "a*": 0, "b*": 0, "C*": 0}, "sunlight_absorbed_by_an_opaque_piece_percent": 17, "daylight_through_a_10_nm_film_percent": 14, "width_of_hyperbolic_range_eV": 0.0, "absorption_of_a_small_sphere_in_water_um2_per_um3": {"400 to 700 nm": 6.6, "700 to 1350 nm": 1.6}, "mean_interband_ε2_from_800_to_2500_nm": 94}, "structure": {"cell": {"a": 6.413, "b": 4.208, "c": 12.203}, "sites": [["In", "2a", 0, 0, 0], ["In", "2a", 0, 0, 0.3158], ["In", "2b", 0.5, 0, 0.3342], ["In", "4c", 0.251, 0, 0.6645], ["Sb", "2b", 0.5, 0, 0.0164]], "relaxed_in": "r²SCAN", "starting_structure": "a calculated one from the Alexandria database"}, "ground_state": {"method": "r²SCAN", "program": "dft", "energy_above_hull_meV_per_atom": 97, "magnetic_order": "none"}, "notes_on_the_results": {"notes": ["The free electrons' plasma energy is 6.49 eV (6.4 along a, 7.5 along b and 5.5 along c). The plasmon is given for light polarised along b, where the crystal conducts best. With the transitions between bands, the lowest plasmon lies at 11.74 eV, where that polarisation's ε₁ rises through zero and ε₂, with the free electrons' part, is 0.20.", "Up to 8 eV, the mean ε₂ of the transitions between bands has a local peak of 153 at 0.6 eV. For light polarised along b, the ε₂ of the transitions between bands is already over 1 at 0.3 eV, the lowest energy that is looked at, so no onset is given. A clear window, in which it stays under 1 just above the plasmon, is looked for only where the plasmon lies under 5 eV.", "At 633 nm, depending on the polarisation, it reflects 83% along a, 81% along b and 81% along c, a contrast of 2 points.", "The absorption of a small sphere of it in water has no strong, clear peak between 0.5 and 5 eV, but rises to 109 μm² per μm³ by 5 eV. The sphere's plasmon needs ε₁ near −3.5 and a small ε₂.", "The remaining notes are on the crystal's structure and ground state.", "The crystal's relaxation began in space group Cm with 6 atoms in the primitive cell, and ended within 0.03 Å of the higher symmetry of space group Amm2."]}, "run_times": {"this_property": ["r²SCAN single point with independent-particle optics (6 atoms, 360 k-points, 180-point k-mesh for the optics, 88 bands, k·p interpolation between the k-points): 3.5 min on 4 vCPUs (Intel Xeon)."]}}